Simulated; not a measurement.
{"formula": "Na2Er2O(BO3)2", "space_group": "P2_1/c", "property": "phonon spectrum", "method": {"name": "harmonic phonons by finite displacements in r²SCAN", "program": "Our DFT code for the forces and phonopy 4.13 for the interpolation, with our own scripts for the force constants and sums", "known_error": "In our tests of r²SCAN on insulators without moments, the highest optical frequency at Γ, without any longitudinal shift, was typically 1.3% from the measured one (91 crystals) and the entropy at 298 K 1.2% (62), with nine in ten within about 6 and 4%, but one soft polar mode was 30% too low."}, "notes": ["The force constants are from frozen waves at 8 distinct wavevectors, on a superlattice that is at least 12 Å across.", "The LO–TO splitting is from Born charges and ε∞ found by perturbation theory in our DFT code with r²SCAN.", "The optical frequencies at Γ are without the shift of the longitudinal modes.", "The sums over the modes are given whether or not the crystal survives to each temperature, and leave out anharmonicity and thermal expansion.", "The sums also lack the part of the 4f electrons that are held in the core.", "An instability between the calculated wavevectors could be missed, as could a weak one to a uniform strain.", "The Debye temperature is that of a Debye spectrum with the same mean frequency, and can lie far from the usual one, which rests on the sound waves.", "The dispersion's lines are in the reciprocal axes of the conventional cell, and run from Γ up to the wave that doubles the primitive cell. A point with * is interpolated, which is least sure for the lowest branches, and can make a real mode imaginary. At ζ = 0 the longitudinal modes have their shift for that direction. Only the lowest and the highest modes are listed, and … stands for the rest.", "Wavevectors q are in the reciprocal axes of the conventional cell.", "Our tests of these vibrations against measurement had no crystal with a partly filled 4f shell in the core.", "The remaining notes are on the crystal's structure and ground state.", "Er is calculated as trivalent, with its 4f electrons held in the core, so their moment and levels are left out. Its PAW file is pslibrary's, regenerated with an added f projector that was set by agreement with VASP.", "The gap in r²SCAN is usually too narrow, but the 4f levels that are left out, above all Pr's and Tb's, can really lie inside a wide gap, and make the real one narrower still."], "values": {"has_imaginary_modes": false, "highest_frequency_cm-1": 1417, "optical_frequencies_at_gamma_cm-1": [74, 83, 90, 90, 93, 95, 97, 98, 104, 106, 106, 108, 110, 116, 120, 120, 121, 121, 122, 132, 137, 138, 142, 145, 148, 152, 153, 155, 161, 168, 168, 168, 175, 179, 186, 188, 192, 193, 194, 196, 199, 200, 204, 204, 205, 208, 215, 215, 217, 220, 221, 226, 230, 232, 233, 235, 235, 239, 240, 240, 240, 251, 251, 253, 254, 257, 258, 259, 259, 266, 270, 271, 273, 274, 275, 281, 283, 284, 286, 287, 288, 302, 303, 308, 308, 311, 316, 330, 331, 345, 349, 362, 362, 378, 402, 405, 418, 437, 438, 441, 465, 519, 530, 557, 558, 591, 592, 597, 601, 604, 604, 615, 618, 625, 625, 627, 635, 643, 647, 648, 656, 727, 729, 730, 732, 751, 752, 754, 754, 934, 935, 936, 936, 949, 950, 951, 952, 1189, 1191, 1201, 1208, 1213, 1226, 1233, 1246, 1331, 1334, 1350, 1362, 1362, 1374, 1399, 1411], "highest_longitudinal_frequency_at_gamma_cm-1": 1412, "frequencies_at_zone_boundary_cm-1": {"q = (1/2, 0, 0)": [40, 40, 69, 75, 80, 82, 84, 89, 90, 96, 102, 102, 105, 108, 108, 110, 116, 116, 117, 126, 127, 133, 137, 138, 139, 140, 144, 145, 146, 147, 157, 160, 161, 163, 172, 179, 181, 184, 187, 190, 190, 191, 197, 198, 202, 206, 207, 209, 211, 214, 214, 216, 219, 224, 225, 231, 233, 234, 237, 238, 238, 242, 243, 243, 250, 251, 254, 255, 256, 256, 264, 264, 269, 270, 270, 273, 274, 277, 279, 281, 287, 292, 294, 294, 298, 298, 306, 312, 322, 329, 330, 341, 347, 361, 363, 372, 390, 402, 404, 418, 437, 440, 448, 465, 519, 543, 558, 560, 591, 592, 595, 604, 606, 606, 613, 617, 624, 627, 629, 634, 638, 645, 652, 658, 730, 731, 731, 731, 750, 753, 753, 755, 931, 936, 936, 939, 949, 951, 951, 951, 1187, 1202, 1209, 1212, 1225, 1226, 1239, 1247, 1331, 1334, 1358, 1360, 1369, 1394, 1402, 1413], "q = (1/2, 0, 1/2)": [48, 48, 56, 56, 78, 78, 93, 93, 96, 96, 102, 102, 107, 107, 110, 110, 118, 118, 122, 122, 129, 129, 132, 132, 140, 140, 145, 145, 149, 149, 159, 159, 164, 164, 177, 177, 181, 181, 185, 185, 188, 188, 196, 196, 200, 200, 209, 209, 216, 216, 220, 220, 223, 223, 231, 231, 232, 232, 239, 239, 242, 242, 246, 246, 247, 247, 253, 253, 259, 259, 264, 264, 267, 267, 270, 270, 275, 275, 284, 284, 287, 287, 295, 295, 296, 296, 307, 307, 322, 322, 338, 338, 350, 350, 365, 365, 388, 388, 425, 425, 438, 438, 468, 468, 522, 522, 559, 559, 593, 593, 600, 600, 606, 606, 615, 615, 624, 624, 631, 631, 645, 645, 652, 652, 728, 728, 733, 733, 752, 752, 753, 753, 934, 934, 937, 937, 950, 950, 952, 952, 1197, 1197, 1209, 1209, 1218, 1218, 1245, 1245, 1346, 1346, 1349, 1349, 1384, 1384, 1410, 1410], "q = (0, 0, 1/2)": [52, 52, 52, 52, 74, 74, 93, 93, 99, 99, 101, 101, 106, 106, 113, 113, 119, 119, 120, 120, 125, 125, 132, 132, 141, 141, 144, 144, 148, 148, 160, 160, 162, 162, 178, 178, 184, 184, 189, 189, 192, 192, 196, 196, 203, 203, 208, 208, 211, 211, 217, 217, 224, 224, 228, 228, 233, 233, 235, 235, 239, 239, 250, 250, 251, 251, 253, 253, 262, 262, 267, 267, 268, 268, 271, 271, 274, 274, 281, 281, 283, 283, 295, 295, 305, 305, 311, 311, 321, 321, 335, 335, 347, 347, 364, 364, 388, 388, 425, 425, 434, 434, 468, 468, 527, 527, 559, 559, 595, 595, 597, 597, 605, 605, 617, 617, 623, 623, 632, 632, 642, 642, 654, 654, 729, 729, 736, 736, 752, 752, 754, 754, 935, 935, 936, 936, 949, 949, 952, 952, 1189, 1189, 1207, 1207, 1223, 1223, 1246, 1246, 1347, 1347, 1358, 1358, 1372, 1372, 1406, 1406], "q = (1/2, 1/2, 0)": [65, 65, 78, 78, 90, 90, 94, 94, 104, 104, 109, 109, 111, 111, 115, 115, 118, 118, 126, 126, 133, 133, 138, 138, 142, 142, 148, 148, 160, 160, 161, 161, 166, 166, 168, 168, 178, 178, 179, 179, 184, 184, 189, 189, 202, 202, 207, 207, 213, 213, 221, 221, 224, 224, 230, 230, 230, 230, 241, 241, 244, 244, 247, 247, 250, 250, 252, 252, 261, 261, 264, 264, 267, 267, 273, 273, 273, 273, 278, 278, 284, 284, 293, 293, 299, 299, 313, 313, 328, 328, 331, 331, 356, 356, 368, 368, 392, 392, 426, 426, 432, 432, 456, 456, 532, 532, 561, 561, 588, 588, 604, 604, 606, 606, 612, 612, 622, 622, 627, 627, 637, 637, 645, 645, 727, 727, 731, 731, 754, 754, 757, 757, 934, 934, 937, 937, 951, 951, 954, 954, 1193, 1193, 1211, 1211, 1217, 1217, 1246, 1246, 1334, 1334, 1345, 1345, 1390, 1390, 1406, 1406], "q = (0, 1/2, 0)": [71, 71, 74, 74, 84, 84, 96, 96, 102, 102, 108, 108, 110, 110, 114, 114, 122, 122, 129, 129, 133, 133, 135, 135, 140, 140, 144, 144, 152, 152, 158, 158, 167, 167, 171, 171, 177, 177, 182, 182, 187, 187, 195, 195, 203, 203, 206, 206, 217, 217, 219, 219, 225, 225, 228, 228, 231, 231, 235, 235, 243, 243, 245, 245, 250, 250, 254, 254, 261, 261, 264, 264, 266, 266, 269, 269, 274, 274, 278, 278, 282, 282, 297, 297, 302, 302, 312, 312, 324, 324, 335, 335, 356, 356, 368, 368, 393, 393, 426, 426, 434, 434, 456, 456, 532, 532, 562, 562, 589, 589, 603, 603, 606, 606, 612, 612, 623, 623, 628, 628, 637, 637, 646, 646, 727, 727, 731, 731, 754, 754, 758, 758, 934, 934, 937, 937, 951, 951, 954, 954, 1192, 1192, 1206, 1206, 1220, 1220, 1245, 1245, 1335, 1335, 1351, 1351, 1384, 1384, 1408, 1408], "q = (0, 1/2, 1/2)": [76, 76, 83, 83, 85, 85, 86, 86, 101, 101, 110, 110, 113, 113, 116, 116, 122, 122, 124, 124, 133, 133, 135, 135, 140, 140, 145, 145, 160, 160, 162, 162, 168, 168, 173, 173, 175, 175, 181, 181, 182, 182, 189, 189, 200, 200, 206, 206, 219, 219, 220, 220, 226, 226, 227, 227, 236, 236, 241, 241, 243, 243, 246, 246, 252, 252, 255, 255, 256, 256, 260, 260, 264, 264, 265, 265, 277, 277, 279, 279, 285, 285, 295, 295, 300, 300, 312, 312, 328, 328, 331, 331, 361, 361, 363, 363, 399, 399, 414, 414, 445, 445, 448, 448, 531, 531, 562, 562, 595, 595, 598, 598, 608, 608, 610, 610, 624, 624, 626, 626, 641, 641, 642, 642, 727, 727, 730, 730, 755, 755, 756, 756, 935, 935, 936, 936, 952, 952, 953, 953, 1192, 1192, 1204, 1204, 1226, 1226, 1240, 1240, 1343, 1343, 1344, 1344, 1395, 1395, 1398, 1398], "q = (1/2, 1/2, 1/2)": [76, 76, 78, 78, 85, 85, 96, 96, 97, 97, 107, 107, 112, 112, 113, 113, 118, 118, 123, 123, 135, 135, 137, 137, 142, 142, 146, 146, 160, 160, 162, 162, 166, 166, 171, 171, 173, 173, 182, 182, 188, 188, 190, 190, 200, 200, 202, 202, 216, 216, 218, 218, 227, 227, 230, 230, 234, 234, 239, 239, 243, 243, 251, 251, 251, 251, 257, 257, 258, 258, 260, 260, 260, 260, 267, 267, 271, 271, 278, 278, 288, 288, 298, 298, 301, 301, 307, 307, 324, 324, 334, 334, 363, 363, 363, 363, 400, 400, 414, 414, 445, 445, 450, 450, 529, 529, 562, 562, 597, 597, 597, 597, 607, 607, 611, 611, 624, 624, 626, 626, 639, 639, 643, 643, 727, 727, 730, 730, 755, 755, 756, 756, 935, 935, 936, 936, 952, 952, 953, 953, 1194, 1194, 1206, 1206, 1225, 1225, 1238, 1238, 1339, 1339, 1347, 1347, 1395, 1395, 1399, 1399]}, "dispersion_cm-1": {"(ζ, 0, 0)": {"ζ = 0": [0, 0, 0, 74, 83, 90, 91, 93, 95, 97, 98, 104, 106, 106, 108, 110, 116, "…", 1362, 1374, 1397, 1399, 1411], "ζ = 1/4*": [26, 27, 46, 75, 83, 87, 87, 90, 94, 98, 99, 103, 105, 105, 106, "…", 1362, 1372, 1395, 1401, 1412], "ζ = 1/2": [40, 40, 69, 75, 80, 82, 84, 89, 90, 96, 102, 102, 105, 108, 108, 110, "…", 1360, 1369, 1394, 1402, 1413]}, "(0, ζ, 0)": {"ζ = 0": [0, 0, 0, 74, 83, 91, 91, 93, 97, 98, 98, 104, 106, 106, 108, 110, 116, 120, 121, "…", 1362, 1374, 1386, 1399, 1412], "ζ = 1/4*": [37, 41, 73, 76, 83, 91, 92, 96, 97, 101, 102, 102, 105, 108, 110, "…", 1371, 1375, 1388, 1390, 1416], "ζ = 1/2": [71, 71, 74, 74, 84, 84, 96, 96, 102, 102, 108, 108, 110, 110, 114, 114, 122, 122, 129, 129, 133, 133, 135, 135, 140, 140, 144, 144, 152, 152, "…", 1245, 1245, 1335, 1335, 1351, 1351, 1384, 1384, 1408, 1408]}, "(0, 0, ζ)": {"ζ = 0": [0, 0, 0, 74, 83, 90, 91, 93, 95, 97, 98, 104, 106, 107, 108, 110, 116, "…", 1362, 1374, 1377, 1399, 1411], "ζ = 1/4*": [26, 27, 46, 69, 74, 82, 89, 94, 96, 97, 101, 106, 106, 108, 108, "…", 1360, 1373, 1375, 1402, 1410], "ζ = 1/2": [52, 52, 52, 52, 74, 74, 93, 93, 99, 99, 101, 101, 106, 106, 113, 113, 119, 119, 120, 120, 125, 125, 131, 131, 141, 141, 144, 144, 148, 148, "…", 1246, 1246, 1347, 1347, 1358, 1358, 1372, 1372, 1406, 1406]}}, "density_of_states": {"bin_width_cm-1": 100, "percent_of_modes": [6, 23, 25, 8, 4, 5, 8, 5, 0, 5, 0, 1, 4, 4, 1]}, "mean_frequency_cm-1": 445, "mean_frequency_by_element_cm-1": {"Na": 193, "Er": 141, "B": 905, "O": 472}, "debye_temperature_of_the_mean_frequency_K": 853, "widest_gap_cm-1": 232, "branch_groups": [{"branches": 104, "range_cm-1": [0, 472], "kinetic_energy_percent": {"O": 49, "Er": 23, "Na": 23}}, {"branches": 2, "range_cm-1": [519, 548], "kinetic_energy_percent": {"O": 92}}, {"branches": 2, "range_cm-1": [557, 563], "kinetic_energy_percent": {"O": 97}}, {"branches": 16, "range_cm-1": [588, 658], "kinetic_energy_percent": {"O": 92}}, {"branches": 4, "range_cm-1": [727, 741], "kinetic_energy_percent": {"B": 77, "O": 23}}, {"branches": 4, "range_cm-1": [750, 760], "kinetic_energy_percent": {"B": 77, "O": 23}}, {"branches": 4, "range_cm-1": [931, 939], "kinetic_energy_percent": {"O": 99}}, {"branches": 4, "range_cm-1": [949, 954], "kinetic_energy_percent": {"O": 99}}, {"branches": 8, "range_cm-1": [1186, 1265], "kinetic_energy_percent": {"B": 72, "O": 28}}, {"branches": 8, "range_cm-1": [1331, 1417], "kinetic_energy_percent": {"B": 73, "O": 27}}], "zero_point_energy_meV_per_atom": 82.7, "vibrational_free_energy_meV_per_atom": {"50 K": 83, "100 K": 81, "200 K": 72, "298 K": 55, "600 K": -28, "1000 K": -191}, "vibrational_entropy_J_per_K_mol_atoms": {"50 K": 1.2, "100 K": 4.9, "200 K": 12.7, "298 K": 19.1, "600 K": 33.0, "1000 K": 44.7}, "isochoric_heat_capacity_J_per_K_mol_atoms": {"50 K": 2.9, "100 K": 8.2, "200 K": 14.3, "298 K": 17.5, "600 K": 21.9, "1000 K": 23.7}, "isochoric_specific_heat_at_298_K_J_per_g_K": 0.444, "mean_on_site_force_constant_N_per_m": {"Na": 57, "Er": 248, "B": 631, "O": 297}, "rms_displacement_along_one_axis_at_298_K_Å": {"Na": 0.117, "Er": 0.065, "B": 0.075, "O": 0.088}, "rms_displacement_along_one_axis_at_0_K_Å": {"Na": 0.066, "Er": 0.03, "B": 0.052, "O": 0.058}, "rms_displacement_by_axis_at_298_K_Å": {"Na": {"a": 0.103, "b": 0.134, "c": 0.114}, "Er": {"a": 0.067, "b": 0.061, "c": 0.067}, "B": {"a": 0.072, "b": 0.075, "c": 0.075}, "O": {"a": 0.081, "b": 0.093, "c": 0.088}}}, "structure": {"cell": {"a": 10.5, "b": 6.155, "c": 10.132, "beta": 117.72}, "sites": [["Na", "4e", 0.0241, 0.058, 0.2611], ["Na", "4e", 0.111, 0.7333, 0.0495], ["Er", "4e", 0.3179, 0.0813, 0.9143], ["Er", "4e", 0.4848, 0.5391, 0.1831], ["B", "4e", 0.1857, 0.2481, 0.5818], ["B", "4e", 0.2933, 0.6528, 0.8522], ["O", "4e", 0.1029, 0.1639, 0.9443], ["O", "4e", 0.1332, 0.1461, 0.666], ["O", "4e", 0.1843, 0.7474, 0.8665], ["O", "4e", 0.335, 0.2354, 0.1339], ["O", "4e", 0.3525, 0.0447, 0.4146], ["O", "4e", 0.3517, 0.7414, 0.2713], ["O", "4e", 0.474, 0.6254, 0.5966]], "relaxed_in": "r²SCAN", "starting_structure": "a calculated one from the Materials Project"}, "ground_state": {"method": "r²SCAN", "program": "our DFT code", "energy_above_hull_meV_per_atom": 0, "magnetic_order_without_4f_moments": "none"}, "notes_on_the_results": {"notes": ["The zone's boundary is listed only where a wave doubles the cell. The softest mode there has 78% of its kinetic energy on Er and 18% on O, and moves the atoms mostly along b."]}, "run_times": {"this_property": ["Our DFT code, r²SCAN single point, 352 runs: from 19 s (52 atoms, 32 k-points) to 3.3 min (104 atoms, 16 k-points) on 16 vCPUs, summing to 7.0 h.", "Our DFT code, r²SCAN DFPT permittivity and Born charges with their ground state (52 atoms, 24 k-points): 7.1 min on 16 vCPUs (AMD EPYC).", "phonopy, phonon spectrum and thermal properties from given force constants (52 atoms): 18 s on 4 vCPUs (AMD EPYC).", "phonopy, phonon density of states from given force constants (52 atoms): 7 s on 4 vCPUs (AMD EPYC).", "phonopy, phonon dispersion from given force constants (52 atoms): 2 s on 4 vCPUs (AMD EPYC).", "Together these used 113 vCPU-hours."]}}